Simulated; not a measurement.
{"formula": "CaBr2·6H2O", "space_group": "P321", "property": "lattice thermal conductivity", "of": {"temperature_K": 300}, "method": {"name": "the phonons' Boltzmann equation with three-phonon, four-phonon and isotope scattering, and wave-like tunnelling between branches, on forces from r²SCAN+rVV10", "program": "The DFT code, phono3py 4.13 and FourPhonon 1.3, with our own scripts for the force constants", "known_error": "In our tests near 300 K, some in PBEsol, crystals that were too anharmonic for this method or had imaginary modes came out at 0.3 to 4 times the measured value."}, "notes": ["An element's sites are numbered in the order in which the structure lists them.", "Wavevectors q are in the reciprocal axes of the conventional cell.", "The remaining notes are on the crystal's structure and ground state.", "The gap in r²SCAN+rVV10 is typically 20 to 30% too narrow, by our tests."], "caution": "Some of these results are doubtful; see the notes after them.", "values": {"conductivity_W_per_m_K": null}, "structure": {"cell": {"a": 8.053, "c": 3.903}, "sites": [["Ca", "1a", 0, 0, 0], ["O", "3e", 0.3015, 0, 0], ["O", "3f", 0.7952, 0, 0.5], ["H", "6g", 0.0968, 0.4229, 0.0984], ["H", "6g", 0.1097, 0.7759, 0.5286], ["Br", "2d", "1/3", "2/3", 0.4447]], "relaxed_in": "r²SCAN+rVV10", "starting_structure": "a measured one from the Crystallography Open Database"}, "ground_state": {"method": "r²SCAN+rVV10", "program": "dft", "energy_above_hull_meV_per_atom": 0, "magnetic_order": "none"}, "notes_on_the_results": {"notes": ["The conductivity isn't settled, since the calculation gives its phonons a mean width of 53.6% of their frequencies, counting none as over 100%, which is too wide for the method, whose limit is 8%. That width may be the method's error, since the crystal has stiff bonds, with phonons up to 3637 cm⁻¹, and where such bonds swing, as in a molecular ion, this method can overstate four-phonon scattering. Without four-phonon scattering, whose calculated rates are unsure once they are so high, the mean width would be 7.0%. The fitted force constants give no imaginary phonon.", "Much of the heat would pass by tunnelling between modes, which this method overestimates in a crystal of weakly bound layers, chains or molecules. The solution itself came to 1.74 W/(m K), as a mean over directions. That and the figures below may be far off, and count as no values. In our tests, crystals that were too anharmonic mostly came out at 0.4 to 0.9 times their measured conductivities, but CuI at 4 times. The force constants were fitted to the forces in 68 randomly displaced supercells, with Born charges found by perturbation theory with r²SCAN.", "By direction, the solution came to 2.10 W/(m K) in the plane of a and b, and 1.01 along c. The lowest isn't settled, since much of it is tunnelling between modes, which this method overestimates across weakly bound layers or chains. The middle principal value, 2.10, may be too high, since 90% of it is tunnelling between modes, which this method overestimates across weakly bound chains or molecules.", "The heat capacity is 2.26 MJ/(m³ K). In displacements as large as classical thermal motion's, the cubic forces are 20% of the harmonic ones. The strongest bonds set that figure, which says little of a loosely held atom. Over all the modes, most of which carry little heat, the phonons' widths are on average 53.6% of their frequencies, and would be 7.0% without four-phonon scattering. Four-phonon collisions make 67% of the scattering of those that carry the heat.", "Half of the heat is carried by phonons below 40 cm⁻¹, and nine tenths below 108, in a spectrum that reaches 3637 and whose widest gap runs from 1652 to 3506. Half is carried by free paths of over 4.8 nm, in modes that hold 0.58% of the heat capacity. Half is carried by phonons that are faster than 2.2 km/s, and half by those that live longer than 1.9 ps. These medians follow whichever modes still carry the heat, so more scattering can raise them.", "By frequency, in steps of 20 cm⁻¹ from zero, the shares of the heat are 8, 40, 28, 6, 6, 4 and 3%, with 5% above 140. By branch, counted from the lowest at each wavevector, the first 6 carry 22, 31, 25, 1, 2 and 1%, and the other 57 together 18%.", "These are the 8 modes with the largest shares of the heat on this mesh of 325 wavevectors, each with its number of equivalent wavevectors, its frequency, speed and lifetime, and their joint share: branch 2 at q = (1/5, 0, 0), ×6, 22 cm⁻¹, 2.2 km/s, 7.4 ps, 9.2%; branch 3 at q = (0, 0, 1/13), ×2, 26 cm⁻¹, 3.9 km/s, 10 ps, 8.8%; branch 2 at q = (0, 1/5, 1/13), ×6, 29 cm⁻¹, 2.4 km/s, 4.2 ps, 4.8%; branch 3 at q = (1/5, 0, 0), ×6, 40 cm⁻¹, 3.8 km/s, 1.2 ps, 4.5%; branch 3 at q = (0, 1/5, 1/13), ×6, 46 cm⁻¹, 3.3 km/s, 1.9 ps, 4.4%; branch 1 at q = (1/5, 0, 0), ×6, 18 cm⁻¹, 1.8 km/s, 4.3 ps, 3.8%; branch 3 at q = (1/5, 0, 1/13), ×6, 46 cm⁻¹, 3.2 km/s, 1.6 ps, 3.5%; branch 1 at q = (0, 0, 1/13), ×2, 14 cm⁻¹, 2.4 km/s, 8.9 ps, 2.9%. The modes nearest Γ also stand for the longer waves that the mesh misses, so their shares, and those of the lowest frequencies, depend on the mesh. The four-phonon rates are sampled at random, so the lifetime and share of a mode that is scattered mostly that way can be far off.", "It would be 49% higher without four-phonon scattering, the same with one isotope of each element, and the same by relaxation times, which treat every collision as resisting the flow. Tunnelling between modes gives 84% of it, or 1.5 W/(m K), which is left out of the shares of the heat above. Our own correction for the longest sound waves, which phono3py's mesh samples poorly, gives 3% of the conductivity. In grains of 100 nm, whose walls scatter every phonon, it is 1.71 W/(m K), or 98% as much. Of the heat in those grains, tunnelling aside, half is carried below 40 cm⁻¹ and nine tenths below 114, and the lowest three branches carry 76%. Tunnelling isn't calculated again for the mean values without four-phonon scattering, with one isotope of each element and in grains, but is held at 1.5 W/(m K).", "By the fitted force constants, the lowest optical mode at Γ is 60 cm⁻¹, moving the atoms mostly along c, with 100% of its kinetic energy on Br; and the lowest mode of the waves that double the cell, at M, is 36 cm⁻¹, moving the atoms mostly perpendicular to c, with 46% of its kinetic energy on Br, 32% on O (18% on O2 and 14% on O1) and 19% on Ca. Under 40 cm⁻¹ the fit can be off by tens of cm⁻¹, and can hide a weak instability.", "At 300 K its phonons are strongly damped. Heat then also shifts their frequencies, which is left out, and can change the value by a third or more. The widths and the four-phonon share may be too high, and the conductivity too low, since the crystal has stiff bonds, with phonons up to 3637 cm⁻¹, and where such bonds swing, as in a molecular ion, this method can overstate four-phonon scattering. Hydrogen's zero-point motion is large, and its effect on the force constants is left out. In our test, r²SCAN gave LiH 1.5 times its measured conductivity, and NaH 3 times a pressed pellet's.", "A separate calculation of its harmonic spectrum, by frozen waves, found no imaginary mode at its own wavevectors.", "The remaining notes are on the crystal's structure and ground state.", "Its volume ends 5% smaller than in the measured structure from which it began. The calculation leaves out thermal and zero-point expansion."]}, "run_times": {"this_property": ["Drawing of randomly displaced supercells: 2 s on 4 vCPUs (Intel Xeon).", "r²SCAN+rVV10 single point, 72 runs: from 6 s (63 atoms, 2×2×2 k-mesh) to 16 s (105 atoms, 2×2×2 k-mesh) on 16 vCPUs, summing to 11 min.", "r²SCAN DFPT permittivity and Born charges with their ground state (21 atoms, 45 k-points, further k-points of its own for the field's response): 13 s on 16 vCPUs (Intel Xeon).", "phono3py and FourPhonon, phonon Boltzmann transport with three-phonon scattering and randomly sampled four-phonon processes, after a fit of force constants to given forces (21 atoms, 325 three-phonon q-points): 4.7 min on 16 vCPUs (Intel Xeon).", "Together these used 4.3 vCPU-hours."]}}